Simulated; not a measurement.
{"material": "Rh₂Sn on AlN(000-1)", "family": "contacts to nitride semiconductors", "design": {"semiconductor": "AlN", "face": "(000-1)", "contact": "Rh2Sn"}, "name": "Rh₂Sn on AlN(000-1)", "semiconductor": "AlN", "semiconductor_face": "(000-1)", "contact": "Rh2Sn", "contact_structure": "relaxed from COD 1522864", "contact_space_group": "Pnma", "spin": "none, so any magnetic order is left out", "terminating_element": null, "segregated_element": null, "method": "Periodic cells of alternating semiconductor and contact, each with two interfaces and its own orientation of the contact, which takes the strain. The learned potential PET-MAD chose each cell's endings and arrangement. Our DFT code then relaxed all but the semiconductor's middle in r²SCAN (PAW, 480 eV). A barrier joins r²SCAN's Fermi level to the bulk's HSE06 band edges through the electrostatic potential in that middle, with spin–orbit coupling in the valence edge. It is the named face's, and the interface energy is the mean of that face's and the opposite one's. The interface energy is against the bulk semiconductor and the strained contact, whose strain energy is the learned potential's, at the chemical potentials given, which are in the middle of any range that is left free, and against the pure element for any added atoms. That with no reservoir has each cell at the potentials that favour it least, of those that the two crystals allow. A relaxation has settled once its forces are under 0.12 eV/Å and the next step promises under 0.03 eV, or once they are under 0.35 eV/Å and two steps have gained under 0.03 eV.", "check_against_measurements": {"summary": "This method failed its comparison with measurements on such contacts. Against published electron barriers of 13 contacts on GaN and AlN, it was 1.16 eV off (root mean square), though studies of n-type and p-type layers differ by more than that among themselves. Within one study, the difference between two contacts was 1.00 eV off, which is worse than the 0.42 eV of predicting none. AlGaN₂, BN, most compounds and interface energies are unchecked. That comparison came before the search was made to favour stoichiometric faces, and a rerun of most of its cases was still worse than predicting none. The calculated gaps of GaN and AlN are 3.15 and 5.61 eV, against a measured 3.43 (Liu et al., MRS Proceedings) and 6.02 (Physical Review B 82, 075208, 2010). So these values are this method's, and aren't known to be a real contact's.", "properties": {}}, "notes": ["on this polar face the barrier is rough, as the potential's slope in the semiconductor's middle is followed in a straight line to the face", "every interface is clean and at 0 K; the search lets the outer 3 to 4 Å of each crystal mix, which for a reactive metal can take up most or all of the contact, as that may be only 11 Å thick", "the search is short and can miss the lowest arrangement, and the barriers have no image lowering or band bending", "the k-mesh is shifted to leave out the zone's centre, so states at a band's very edge aren't sampled; a negative barrier means that the Fermi level lies in the band, and its size is rough", "VASP supplied the band edges' small steps from the k-mesh to the true extrema, and the spin–orbit shift", "in choosing the cells, any more or less N than a stoichiometric face has was priced at whichever end of the semiconductor's range of chemical potentials favours it least", "the search could add or remove outer atoms, so the element that meets the contact needn't be the one that usually ends this face"], "electron_barrier_eV": 3.95, "hole_barrier_eV": 1.66, "hse06_band_gap_eV": 5.61, "interface_energy_J_per_m2": 2.27, "interface_energy_with_no_reservoir_J_per_m2": 2.37, "values_are": "means over the cells", "cells_without_a_result": 0, "barrier_standard_error_eV": 0.19, "barrier_standard_error_is": "from the 0.27 eV by which such a contact's cells usually scatter", "chemical_potentials_against_the_elements_eV": {"Al": -1.63, "N": -1.63, "Rh": -0.31, "Sn": -0.62}, "cells": [{"contact_face": "(011)", "contact_strains_percent": [2.5, -3.0], "area_angstrom2": 50.1, "formula": "Al54N54Rh30Sn16", "electron_barrier_eV": 4.0, "hole_barrier_eV": 1.61, "interface_energy_J_per_m2": 2.25, "rough_electron_barrier_at_the_opposite_face_eV": 2.33, "k_mesh": [6, 4, 1], "largest_force_eV_per_angstrom": 0.018, "relaxation_settled": true, "thickest_mixed_layer_angstrom": 0.0, "contact_atoms": 46, "contact_atoms_over_3.6_angstrom_from_the_semiconductors": 32, "structure_from_the_learned_potential": {"lattice_angstrom": [[4.659, 2.69, 0.0], [-4.659, 8.069, 0.0], [2.496, -1.909, 37.682]], "species": ["Rh", "Rh", "Sn", "Sn", "Sn", "Sn", "Rh", "Rh", "Rh", "Rh", "Al", "Al", "Al", "Al", "Al", "Al", "N", "N", "N", "N", "N", "N", "Al", "Al", "Al", "Al", "Al", "Al", "N", "N", "N", "N", "N", "N", "Al", "Al", "Al", "Al", "Al", "Al", "N", "N", "N", "N", "N", "N", "Al", "Al", "Al", "Al", "Al", "Al", "N", "N", "N", "N", "N", "N", "Al", "Al", "Al", "Al", "Al", "Al", "N", "N", "N", "N", "N", "N", "Al", "Al", "Al", "Al", "Al", "Al", "N", "N", "N", "N", "N", "N", "Al", "Al", "Al", "Al", "Al", "Al", "N", "N", "N", "N", "N", "N", "Al", "Al", "Al", "Al", "Al", "Al", "N", "N", "N", "N", "N", "N", "Al", "Al", "Al", "Al", "Al", "Al", "N", "N", "N", "N", "N", "N", "Sn", "Rh", "Rh", "Sn", "Sn", "Sn", "Rh", "Rh", "Rh", "Rh", "Rh", "Rh", "Rh", "Rh", "Sn", "Sn", "Sn", "Sn", "Rh", "Rh", "Rh", "Rh", "Rh", "Rh", "Rh", "Rh", "Sn", "Sn", "Sn", "Sn", "Rh", "Rh", "Rh", "Rh", "Rh", "Rh"], "cartesian_positions_angstrom": [[-1.495, 2.871, -14.349], [-3.31, 7.203, -14.325], [1.104, 3.991, -14.158], [-0.919, 8.212, -14.124], [-2.125, 5.169, -12.947], [-0.361, 0.854, -12.926], [0.413, 6.198, -12.84], [2.153, 1.818, -12.8], [-0.212, 3.442, -11.984], [0.227, 9.093, -11.949], [0.006, 5.437, -10.369], [1.6, 2.641, -10.372], [-1.583, 8.085, -10.352], [1.564, 8.044, -10.153], [3.084, 5.365, -10.142], [-0.001, 0.016, -10.127], [0.036, 3.606, -9.707], [-1.55, 6.302, -9.698], [-0.026, 8.947, -9.65], [3.087, 3.576, -9.648], [-3.097, 8.961, -9.648], [1.547, 6.264, -9.636], [0.014, 3.594, -7.771], [-1.542, 6.286, -7.762], [1.564, 0.903, -7.733], [3.09, 3.581, -7.725], [-0.008, 8.957, -7.714], [1.544, 6.268, -7.72], [-1.542, 2.694, -7.196], [-3.1, 5.383, -7.193], [-0.001, 10.758, -7.191], [-0.007, 5.374, -7.178], [1.544, 2.691, -7.169], [-1.552, 8.065, -7.166], [1.558, 8.071, -5.265], [-1.553, 8.066, -5.254], [3.112, 5.382, -5.267], [-0.003, 5.376, -5.262], [0.001, 0.0, -5.263], [1.549, 2.691, -5.257], [0.002, 8.966, -4.694], [1.552, 0.896, -4.69], [1.554, 6.275, -4.7], [-1.553, 6.274, -4.688], [3.106, 3.587, -4.696], [-0.002, 3.586, -4.686], [0.0, 8.966, -2.781], [1.553, 0.897, -2.781], [1.553, 6.276, -2.781], [-1.553, 6.276, -2.781], [3.106, 3.586, -2.781], [0.0, 3.586, -2.781], [1.553, 8.069, -2.193], [-1.553, 8.069, -2.193], [3.106, 5.38, -2.193], [0.0, 5.38, -2.193], [0.0, 0.0, -2.193], [1.553, 2.69, -2.193], [1.553, 8.069, -0.294], [-1.553, 8.069, -0.294], [3.106, 5.38, -0.294], [0.0, 5.38, -0.294], [0.0, 0.0, -0.294], [1.553, 2.69, -0.294], [0.0, 8.966, 0.294], [1.553, 0.897, 0.294], [1.553, 6.276, 0.294], [-1.553, 6.276, 0.294], [3.106, 3.586, 0.294], [0.0, 3.586, 0.294], [0.0, 8.966, 2.193], [1.553, 0.897, 2.193], [1.553, 6.276, 2.193], [-1.553, 6.276, 2.193], [3.106, 3.586, 2.193], [0.0, 3.586, 2.193], [1.553, 8.069, 2.781], [-1.553, 8.069, 2.781], [3.106, 5.38, 2.781], [0.0, 5.38, 2.781], [0.0, 0.0, 2.781], [1.553, 2.69, 2.781], [1.553, 8.07, 4.681], [-1.551, 8.07, 4.693], [3.107, 5.38, 4.692], [-0.0, 5.381, 4.679], [0.001, -0.002, 4.682], [1.554, 2.687, 4.68], [0.007, 8.969, 5.279], [1.549, 0.896, 5.274], [1.547, 6.278, 5.268], [-1.555, 6.272, 5.27], [3.105, 3.579, 5.267], [0.008, 3.59, 5.267], [3.1, 3.573, 7.167], [1.541, 6.281, 7.17], [0.015, 3.597, 7.17], [-1.555, 6.267, 7.173], [1.546, 0.897, 7.18], [0.014, 8.971, 7.188], [-1.548, 2.691, 7.689], [-1.546, 8.068, 7.72], [-0.007, 5.388, 7.776], [1.552, 2.682, 7.778], [4.648, 2.697, 7.788], [1.561, 8.059, 7.789], [-1.529, 2.705, 9.55], [-1.544, 8.052, 9.601], [-0.013, 0.043, 9.711], [1.56, 2.668, 9.709], [-0.019, 5.409, 9.711], [-3.055, 5.346, 9.719], [0.017, 8.963, 10.178], [-0.009, 3.589, 10.17], [-3.073, 8.928, 10.214], [1.588, 6.209, 10.244], [3.063, 3.649, 10.255], [-1.568, 6.321, 10.285], [2.127, 4.783, 12.074], [-2.473, 7.96, 12.083], [-0.308, 3.624, 12.245], [-0.002, 8.945, 12.305], [-1.19, 5.875, 13.2], [0.714, 1.504, 13.377], [1.33, 6.972, 13.51], [3.104, 2.686, 13.544], [-3.549, 7.041, 14.617], [0.862, 4.256, 14.609], [-1.335, 2.632, 14.703], [-1.082, 8.131, 14.727], [-1.584, 5.373, 15.823], [1.345, 1.681, 15.918], [0.904, 6.561, 16.024], [3.734, 2.804, 16.036], [-2.2, 7.622, 17.131], [-0.334, 3.365, 17.104], [0.301, 8.822, 17.241], [2.058, 4.453, 17.247], [-0.276, 6.044, 18.375], [0.096, 0.884, 18.386], [2.615, 1.904, 18.512], [-2.424, 4.383, 18.505], [-2.671, 7.17, 19.681], [0.31, 3.514, 19.663], [-0.155, 8.347, 19.802], [2.687, 4.621, 19.798], [1.475, 1.421, 20.849], [-1.43, 5.114, 20.856], [3.977, 2.597, 20.988], [0.953, 6.234, 21.008], [-1.288, 7.82, 22.194], [-0.955, 2.653, 22.184], [1.545, 3.699, 22.324], [-3.446, 6.182, 22.339]]}, "structure_relaxed_in_r2scan": {"lattice_angstrom": [[4.659, 2.69, 0.0], [-4.659, 8.069, 0.0], [2.533, -1.909, 37.731]], "species": ["Rh", "Rh", "Sn", "Sn", "Sn", "Sn", "Rh", "Rh", "Rh", "Rh", "Al", "Al", "Al", "Al", "Al", "Al", "N", "N", "N", "N", "N", "N", "Al", "Al", "Al", "Al", "Al", "Al", "N", "N", "N", "N", "N", "N", "Al", "Al", "Al", "Al", "Al", "Al", "N", "N", "N", "N", "N", "N", "Al", "Al", "Al", "Al", "Al", "Al", "N", "N", "N", "N", "N", "N", "Al", "Al", "Al", "Al", "Al", "Al", "N", "N", "N", "N", "N", "N", "Al", "Al", "Al", "Al", "Al", "Al", "N", "N", "N", "N", "N", "N", "Al", "Al", "Al", "Al", "Al", "Al", "N", "N", "N", "N", "N", "N", "Al", "Al", "Al", "Al", "Al", "Al", "N", "N", "N", "N", "N", "N", "Al", "Al", "Al", "Al", "Al", "Al", "N", "N", "N", "N", "N", "N", "Sn", "Rh", "Rh", "Sn", "Sn", "Sn", "Rh", "Rh", "Rh", "Rh", "Rh", "Rh", "Rh", "Rh", "Sn", "Sn", "Sn", "Sn", "Rh", "Rh", "Rh", "Rh", "Rh", "Rh", "Rh", "Rh", "Sn", "Sn", "Sn", "Sn", "Rh", "Rh", "Rh", "Rh", "Rh", "Rh"], "cartesian_positions_angstrom": [[-1.549, 2.814, -14.351], [-3.305, 7.184, -14.32], [1.042, 3.936, -14.179], [-0.916, 8.209, -14.123], [-2.161, 5.154, -12.955], [-0.408, 0.823, -12.933], [0.403, 6.17, -12.927], [2.088, 1.788, -12.886], [-0.273, 3.432, -11.992], [0.198, 9.089, -11.921], [0.013, 5.447, -10.402], [1.595, 2.624, -10.404], [-1.591, 8.087, -10.345], [1.577, 8.046, -10.174], [3.073, 5.355, -10.162], [-0.003, 0.024, -10.136], [0.032, 3.603, -9.715], [-1.54, 6.301, -9.688], [-0.019, 8.95, -9.641], [3.075, 3.569, -9.644], [-3.103, 8.96, -9.627], [1.547, 6.267, -9.625], [0.013, 3.594, -7.796], [-1.538, 6.286, -7.776], [1.562, 0.903, -7.738], [3.086, 3.58, -7.741], [-0.006, 8.958, -7.733], [1.544, 6.268, -7.735], [-1.541, 2.693, -7.188], [-3.099, 5.385, -7.183], [-0.004, 10.757, -7.179], [-0.005, 5.372, -7.171], [1.541, 2.693, -7.16], [-1.55, 8.067, -7.158], [1.558, 8.071, -5.27], [-1.552, 8.066, -5.259], [3.112, 5.382, -5.274], [-0.003, 5.375, -5.268], [-0.001, 0.0, -5.266], [1.547, 2.693, -5.261], [0.003, 8.966, -4.688], [1.552, 0.896, -4.687], [1.554, 6.276, -4.695], [-1.552, 6.275, -4.683], [3.106, 3.588, -4.69], [-0.002, 3.587, -4.681], [0.0, 8.966, -2.781], [1.553, 0.897, -2.781], [1.553, 6.276, -2.781], [-1.553, 6.276, -2.781], [3.106, 3.586, -2.781], [0.0, 3.586, -2.781], [1.553, 8.069, -2.193], [-1.553, 8.069, -2.193], [3.106, 5.38, -2.193], [0.0, 5.38, -2.193], [0.0, 0.0, -2.193], [1.553, 2.69, -2.193], [1.553, 8.069, -0.294], [-1.553, 8.069, -0.294], [3.106, 5.38, -0.294], [0.0, 5.38, -0.294], [0.0, 0.0, -0.294], [1.553, 2.69, -0.294], [0.0, 8.966, 0.294], [1.553, 0.897, 0.294], [1.553, 6.276, 0.294], [-1.553, 6.276, 0.294], [3.106, 3.586, 0.294], [0.0, 3.586, 0.294], [0.0, 8.966, 2.193], [1.553, 0.897, 2.193], [1.553, 6.276, 2.193], [-1.553, 6.276, 2.193], [3.106, 3.586, 2.193], [0.0, 3.586, 2.193], [1.553, 8.069, 2.781], [-1.553, 8.069, 2.781], [3.106, 5.38, 2.781], [0.0, 5.38, 2.781], [0.0, 0.0, 2.781], [1.553, 2.69, 2.781], [1.553, 8.071, 4.683], [-1.551, 8.071, 4.696], [3.107, 5.382, 4.697], [-0.001, 5.382, 4.682], [0.001, -0.0, 4.684], [1.554, 2.688, 4.682], [0.008, 8.97, 5.273], [1.549, 0.897, 5.267], [1.547, 6.281, 5.262], [-1.556, 6.274, 5.266], [3.106, 3.58, 5.261], [0.01, 3.593, 5.262], [3.101, 3.572, 7.166], [1.538, 6.284, 7.169], [0.019, 3.598, 7.169], [-1.555, 6.269, 7.174], [1.546, 0.9, 7.176], [0.014, 8.973, 7.184], [-1.548, 2.694, 7.67], [-1.545, 8.073, 7.713], [-0.009, 5.389, 7.769], [1.554, 2.68, 7.772], [4.652, 2.698, 7.776], [1.559, 8.063, 7.785], [-1.522, 2.711, 9.528], [-1.552, 8.063, 9.593], [-0.014, 0.05, 9.703], [1.559, 2.67, 9.716], [-0.02, 5.403, 9.71], [-3.062, 5.351, 9.722], [0.009, 8.97, 10.181], [-0.012, 3.585, 10.164], [-3.077, 8.921, 10.23], [1.589, 6.206, 10.222], [3.065, 3.661, 10.226], [-1.572, 6.333, 10.262], [2.19, 4.848, 12.044], [-2.435, 7.817, 12.087], [-0.184, 3.595, 12.28], [-0.067, 8.947, 12.304], [-1.138, 5.803, 13.289], [0.704, 1.409, 13.378], [1.324, 7.008, 13.596], [3.034, 2.661, 13.607], [-3.627, 7.062, 14.644], [0.85, 4.296, 14.686], [-1.324, 2.606, 14.733], [-1.091, 8.091, 14.757], [-1.634, 5.404, 15.885], [1.314, 1.722, 15.938], [0.883, 6.552, 16.096], [3.715, 2.822, 16.08], [-2.221, 7.666, 17.147], [-0.379, 3.372, 17.123], [0.288, 8.839, 17.294], [2.03, 4.442, 17.328], [-0.324, 6.04, 18.42], [0.096, 0.9, 18.415], [2.627, 1.896, 18.563], [-2.449, 4.347, 18.573], [-2.685, 7.158, 19.696], [0.303, 3.503, 19.681], [-0.159, 8.315, 19.847], [2.7, 4.596, 19.861], [1.479, 1.413, 20.893], [-1.444, 5.098, 20.909], [4.004, 2.575, 21.033], [0.941, 6.192, 21.067], [-1.325, 7.799, 22.199], [-0.936, 2.667, 22.213], [1.573, 3.66, 22.35], [-3.445, 6.136, 22.363]]}}, {"contact_face": "(001)", "contact_strains_percent": [-2.0, -3.0], "area_angstrom2": 66.8, "formula": "Al72N72Rh47Sn25", "electron_barrier_eV": 3.9, "hole_barrier_eV": 1.71, "interface_energy_J_per_m2": 2.29, "rough_electron_barrier_at_the_opposite_face_eV": 2.33, "k_mesh": [6, 2, 1], "largest_force_eV_per_angstrom": 0.02, "relaxation_settled": true, "thickest_mixed_layer_angstrom": 0.0, "contact_atoms": 72, "contact_atoms_over_3.6_angstrom_from_the_semiconductors": 52, "structure_from_the_learned_potential": {"lattice_angstrom": [[4.659, 2.69, 0.0], [-6.212, 10.759, 0.0], [-1.163, 5.03, 39.679]], "species": ["Sn", "Sn", "Sn", "Rh", "Rh", "Rh", "Rh", "Rh", "Rh", "Sn", "Sn", "Sn", "Sn", "Rh", "Rh", "Rh", "Rh", "Rh", "Al", "Al", "Al", "Al", "Al", "Al", "Al", "Al", "N", "N", "N", "N", "N", "N", "N", "N", "Al", "Al", "Al", "Al", "Al", "Al", "Al", "Al", "N", "N", "N", "N", "N", "N", "N", "N", "Al", "Al", "Al", "Al", "Al", "Al", "Al", "Al", "N", "N", "N", "N", "N", "N", "N", "N", "Al", "Al", "Al", "Al", "Al", "Al", "Al", "Al", "N", "N", "N", "N", "N", "N", "N", "N", "Al", "Al", "Al", "Al", "Al", "Al", "Al", "Al", "N", "N", "N", "N", "N", "N", "N", "N", "Al", "Al", "Al", "Al", "Al", "Al", "Al", "Al", "N", "N", "N", "N", "N", "N", "N", "N", "Al", "Al", "Al", "Al", "Al", "Al", "Al", "Al", "N", "N", "N", "N", "N", "N", "N", "N", "Al", "Al", "Al", "Al", "Al", "Al", "Al", "Al", "N", "N", "N", "N", "N", "N", "N", "N", "Al", "Al", "Al", "Al", "Al", "Al", "Al", "Al", "N", "N", "N", "N", "N", "N", "N", "N", "Sn", "Rh", "Sn", "Sn", "Rh", "Rh", "Rh", "Rh", "Rh", "Sn", "Sn", "Sn", "Rh", "Rh", "Rh", "Rh", "Rh", "Rh", "Sn", "Sn", "Sn", "Rh", "Rh", "Rh", "Rh", "Rh", "Rh", "Sn", "Sn", "Sn", "Rh", "Rh", "Rh", "Rh", "Rh", "Rh", "Sn", "Sn", "Sn", "Rh", "Rh", "Rh", "Rh", "Rh", "Rh", "Sn", "Sn", "Sn", "Rh", "Rh", "Rh", "Rh", "Rh", "Rh"], "cartesian_positions_angstrom": [[-0.229, 7.572, -15.22], [1.789, 4.08, -15.223], [-2.341, 11.196, -15.198], [-4.634, 9.874, -14.892], [-0.451, 2.804, -14.88], [-2.457, 6.275, -14.879], [2.136, 1.873, -13.732], [-1.968, 8.979, -13.727], [0.051, 5.405, -13.645], [-0.232, 0.636, -13.43], [-4.225, 7.548, -13.426], [-2.234, 4.087, -13.363], [-3.773, 10.373, -12.461], [2.221, 4.338, -12.464], [0.213, 7.818, -12.464], [-1.468, 11.706, -12.311], [-0.03, 3.073, -12.169], [-2.011, 6.505, -12.169], [0.026, 5.393, -10.565], [-1.527, 8.098, -10.314], [1.592, 2.696, -10.314], [3.056, 5.315, -10.279], [1.473, 8.059, -10.279], [-4.666, 8.118, -10.224], [-6.174, 10.726, -10.224], [-3.014, 10.811, -9.932], [-0.02, 3.597, -9.799], [-1.552, 6.253, -9.799], [1.521, 6.257, -9.726], [-3.079, 8.966, -9.644], [1.567, 0.918, -9.643], [-0.028, 9.022, -9.644], [3.141, 3.533, -9.644], [-1.479, 11.697, -9.466], [-0.012, 3.594, -7.822], [-1.552, 6.262, -7.822], [1.534, 6.265, -7.804], [-0.004, 8.968, -7.733], [3.106, 3.582, -7.732], [1.534, 0.922, -7.704], [-3.093, 8.937, -7.704], [-1.516, 11.677, -7.59], [-0.013, 5.371, -7.225], [-1.556, 2.698, -7.221], [1.56, 8.061, -7.222], [-1.542, 8.041, -7.185], [1.534, 2.713, -7.185], [-3.111, 10.756, -7.177], [-4.633, 8.053, -7.12], [-0.0, 0.029, -7.12], [-4.643, 8.055, -5.226], [-3.112, 10.755, -5.246], [1.561, 8.06, -5.289], [-1.542, 8.051, -5.264], [3.102, 5.39, -5.289], [-0.004, 5.377, -5.292], [-0.004, 0.02, -5.226], [1.542, 2.707, -5.264], [-1.551, 11.656, -4.693], [1.557, 0.908, -4.684], [0.007, 8.95, -4.688], [-3.093, 8.963, -4.684], [1.547, 6.272, -4.706], [-1.554, 6.265, -4.694], [3.096, 3.599, -4.688], [-0.009, 3.59, -4.694], [-1.553, 11.656, -2.781], [1.553, 0.897, -2.781], [0.0, 8.966, -2.781], [-3.106, 8.966, -2.781], [1.553, 6.276, -2.781], [-1.553, 6.276, -2.781], [3.106, 3.586, -2.781], [0.0, 3.586, -2.781], [-4.659, 8.069, -2.193], [-3.106, 10.759, -2.193], [1.553, 8.069, -2.193], [-1.553, 8.069, -2.193], [3.106, 5.38, -2.193], [0.0, 5.38, -2.193], [0.0, 0.0, -2.193], [1.553, 2.69, -2.193], [-4.659, 8.069, -0.294], [-3.106, 10.759, -0.294], [1.553, 8.069, -0.294], [-1.553, 8.069, -0.294], [3.106, 5.38, -0.294], [0.0, 5.38, -0.294], [0.0, 0.0, -0.294], [1.553, 2.69, -0.294], [-1.553, 11.656, 0.294], [1.553, 0.897, 0.294], [0.0, 8.966, 0.294], [-3.106, 8.966, 0.294], [1.553, 6.276, 0.294], [-1.553, 6.276, 0.294], [3.106, 3.586, 0.294], [0.0, 3.586, 0.294], [-1.553, 11.656, 2.193], [1.553, 0.897, 2.193], [0.0, 8.966, 2.193], [-3.106, 8.966, 2.193], [1.553, 6.276, 2.193], [-1.553, 6.276, 2.193], [3.106, 3.586, 2.193], [0.0, 3.586, 2.193], [-4.659, 8.069, 2.781], [-3.106, 10.759, 2.781], [1.553, 8.069, 2.781], [-1.553, 8.069, 2.781], [3.106, 5.38, 2.781], [0.0, 5.38, 2.781], [0.0, 0.0, 2.781], [1.553, 2.69, 2.781], [-4.656, 8.069, 4.691], [-3.104, 10.76, 4.674], [1.555, 8.068, 4.689], [-1.549, 8.066, 4.678], [3.102, 5.382, 4.685], [0.0, 5.382, 4.685], [-0.001, 0.001, 4.679], [1.554, 2.692, 4.689], [-1.558, 11.657, 5.265], [1.554, 0.891, 5.263], [-0.002, 8.96, 5.27], [-3.095, 8.97, 5.263], [1.549, 6.276, 5.287], [-1.552, 6.277, 5.281], [3.11, 3.59, 5.272], [-0.006, 3.589, 5.267], [-4.658, 11.647, 7.161], [-0.01, 3.588, 7.167], [-3.081, 8.979, 7.161], [-1.564, 11.658, 7.165], [-0.009, 8.957, 7.172], [3.114, 3.59, 7.177], [-1.548, 6.28, 7.191], [1.545, 6.278, 7.201], [-4.644, 8.08, 7.681], [1.551, 2.688, 7.705], [-3.111, 5.396, 7.766], [-1.545, 13.439, 7.766], [3.1, 5.383, 7.777], [-0.005, 5.365, 7.788], [-3.113, 10.765, 7.782], [-1.555, 8.065, 7.799], [-4.596, 8.087, 9.532], [1.529, 2.677, 9.585], [-3.116, 5.463, 9.662], [-6.162, 10.731, 9.677], [-1.531, 2.712, 9.691], [-0.01, 5.324, 9.716], [-3.129, 10.778, 9.719], [-1.539, 8.07, 9.753], [3.1, 3.558, 10.127], [1.533, 6.317, 10.188], [-1.504, 11.599, 10.202], [-0.024, 9.049, 10.232], [-3.11, 8.982, 10.246], [1.529, 0.945, 10.251], [0.035, 3.519, 10.276], [-1.532, 6.255, 10.289], [-0.976, 10.484, 12.035], [0.743, 1.968, 12.125], [1.172, 6.845, 12.221], [3.1, 3.345, 12.222], [-1.28, 5.703, 12.376], [-3.274, 9.139, 12.391], [-1.386, 12.672, 13.578], [0.675, 9.072, 13.584], [2.783, 5.46, 13.692], [-3.815, 11.34, 13.683], [0.36, 4.091, 13.723], [-1.696, 7.724, 13.828], [-1.646, 10.191, 14.807], [0.457, 6.515, 14.878], [2.53, 2.969, 14.907], [-3.95, 8.817, 15.135], [-1.875, 5.198, 15.167], [0.222, 1.636, 15.155], [2.733, 5.469, 16.329], [0.648, 9.076, 16.235], [-1.416, 12.66, 16.253], [0.456, 4.162, 16.477], [-1.612, 7.764, 16.504], [-3.678, 11.338, 16.458], [3.087, 3.275, 17.698], [1.016, 6.907, 17.668], [-1.045, 10.478, 17.65], [0.834, 1.986, 17.919], [-1.228, 5.586, 17.927], [-3.306, 9.18, 17.92], [-1.302, 3.15, 18.985], [-3.372, 6.745, 18.966], [-5.449, 10.323, 18.975], [1.021, 4.498, 19.324], [-1.043, 8.086, 19.332], [-3.122, 11.667, 19.326], [3.155, 3.345, 20.393], [1.097, 6.922, 20.38], [-0.979, 10.516, 20.367], [0.76, 1.956, 20.635], [-1.306, 5.539, 20.638], [-3.378, 9.125, 20.621], [2.806, 5.528, 21.81], [0.736, 9.11, 21.776], [-1.336, 12.7, 21.781], [0.401, 4.137, 22.06], [-1.665, 7.724, 22.053], [-3.737, 11.312, 22.051], [2.531, 2.972, 23.126], [0.458, 6.564, 23.124], [-1.576, 10.169, 23.119], [0.223, 1.609, 23.507], [-1.875, 5.243, 23.508], [-3.89, 8.831, 23.445]]}, "structure_relaxed_in_r2scan": {"lattice_angstrom": [[4.659, 2.69, 0.0], [-6.212, 10.759, 0.0], [-1.188, 5.034, 39.704]], "species": ["Sn", "Sn", "Sn", "Rh", "Rh", "Rh", "Rh", "Rh", "Rh", "Sn", "Sn", "Sn", "Sn", "Rh", "Rh", "Rh", "Rh", "Rh", "Al", "Al", "Al", "Al", "Al", "Al", "Al", "Al", "N", "N", "N", "N", "N", "N", "N", "N", "Al", "Al", "Al", "Al", "Al", "Al", "Al", "Al", "N", "N", "N", "N", "N", "N", "N", "N", "Al", "Al", "Al", "Al", "Al", "Al", "Al", "Al", "N", "N", "N", "N", "N", "N", "N", "N", "Al", "Al", "Al", "Al", "Al", "Al", "Al", "Al", "N", "N", "N", "N", "N", "N", "N", "N", "Al", "Al", "Al", "Al", "Al", "Al", "Al", "Al", "N", "N", "N", "N", "N", "N", "N", "N", "Al", "Al", "Al", "Al", "Al", "Al", "Al", "Al", "N", "N", "N", "N", "N", "N", "N", "N", "Al", "Al", "Al", "Al", "Al", "Al", "Al", "Al", "N", "N", "N", "N", "N", "N", "N", "N", "Al", "Al", "Al", "Al", "Al", "Al", "Al", "Al", "N", "N", "N", "N", "N", "N", "N", "N", "Al", "Al", "Al", "Al", "Al", "Al", "Al", "Al", "N", "N", "N", "N", "N", "N", "N", "N", "Sn", "Rh", "Sn", "Sn", "Rh", "Rh", "Rh", "Rh", "Rh", "Sn", "Sn", "Sn", "Rh", "Rh", "Rh", "Rh", "Rh", "Rh", "Sn", "Sn", "Sn", "Rh", "Rh", "Rh", "Rh", "Rh", "Rh", "Sn", "Sn", "Sn", "Rh", "Rh", "Rh", "Rh", "Rh", "Rh", "Sn", "Sn", "Sn", "Rh", "Rh", "Rh", "Rh", "Rh", "Rh", "Sn", "Sn", "Sn", "Rh", "Rh", "Rh", "Rh", "Rh", "Rh"], "cartesian_positions_angstrom": [[-0.182, 7.553, -15.238], [1.791, 4.135, -15.24], [-2.295, 11.23, -15.263], [-4.6, 9.898, -14.929], [-0.479, 2.87, -14.872], [-2.415, 6.221, -14.874], [2.196, 1.89, -13.833], [-1.925, 9.027, -13.837], [0.09, 5.433, -13.553], [-0.153, 0.658, -13.491], [-4.169, 7.608, -13.492], [-2.199, 4.111, -13.246], [-3.7, 10.416, -12.478], [2.297, 4.309, -12.513], [0.219, 7.904, -12.511], [-1.401, 11.745, -12.371], [0.059, 3.038, -12.153], [-2.002, 6.605, -12.155], [0.051, 5.409, -10.554], [-1.536, 8.118, -10.291], [1.604, 2.679, -10.292], [3.061, 5.305, -10.312], [1.466, 8.069, -10.312], [-4.686, 8.141, -10.247], [-6.164, 10.7, -10.247], [-3.031, 10.802, -9.945], [-0.012, 3.605, -9.801], [-1.542, 6.256, -9.801], [1.542, 6.27, -9.718], [-3.091, 8.965, -9.618], [1.56, 0.91, -9.619], [-0.028, 9.035, -9.642], [3.151, 3.528, -9.643], [-1.504, 11.684, -9.448], [-0.01, 3.596, -7.843], [-1.55, 6.263, -7.843], [1.542, 6.27, -7.822], [-0.003, 8.974, -7.749], [3.112, 3.58, -7.749], [1.532, 0.915, -7.71], [-3.1, 8.938, -7.71], [-1.526, 11.672, -7.602], [-0.01, 5.374, -7.227], [-1.552, 2.698, -7.217], [1.561, 8.066, -7.217], [-1.541, 8.041, -7.182], [1.535, 2.714, -7.182], [-3.117, 10.753, -7.151], [-4.639, 8.054, -7.106], [-0.003, 0.025, -7.107], [-4.645, 8.055, -5.227], [-3.113, 10.755, -5.243], [1.56, 8.062, -5.296], [-1.544, 8.05, -5.271], [3.103, 5.39, -5.296], [-0.005, 5.377, -5.302], [-0.006, 0.019, -5.227], [1.541, 2.708, -5.271], [-1.551, 11.657, -4.683], [1.556, 0.911, -4.677], [0.006, 8.949, -4.684], [-3.092, 8.962, -4.677], [1.547, 6.272, -4.705], [-1.553, 6.265, -4.692], [3.094, 3.6, -4.684], [-0.01, 3.592, -4.692], [-1.553, 11.656, -2.781], [1.553, 0.897, -2.781], [0.0, 8.966, -2.781], [-3.106, 8.966, -2.781], [1.553, 6.276, -2.781], [-1.553, 6.276, -2.781], [3.106, 3.586, -2.781], [0.0, 3.586, -2.781], [-4.659, 8.069, -2.193], [-3.106, 10.759, -2.193], [1.553, 8.069, -2.193], [-1.553, 8.069, -2.193], [3.106, 5.38, -2.193], [0.0, 5.38, -2.193], [0.0, 0.0, -2.193], [1.553, 2.69, -2.193], [-4.659, 8.069, -0.294], [-3.106, 10.759, -0.294], [1.553, 8.069, -0.294], [-1.553, 8.069, -0.294], [3.106, 5.38, -0.294], [0.0, 5.38, -0.294], [0.0, 0.0, -0.294], [1.553, 2.69, -0.294], [-1.553, 11.656, 0.294], [1.553, 0.897, 0.294], [0.0, 8.966, 0.294], [-3.106, 8.966, 0.294], [1.553, 6.276, 0.294], [-1.553, 6.276, 0.294], [3.106, 3.586, 0.294], [0.0, 3.586, 0.294], [-1.553, 11.656, 2.193], [1.553, 0.897, 2.193], [0.0, 8.966, 2.193], [-3.106, 8.966, 2.193], [1.553, 6.276, 2.193], [-1.553, 6.276, 2.193], [3.106, 3.586, 2.193], [0.0, 3.586, 2.193], [-4.659, 8.069, 2.781], [-3.106, 10.759, 2.781], [1.553, 8.069, 2.781], [-1.553, 8.069, 2.781], [3.106, 5.38, 2.781], [0.0, 5.38, 2.781], [0.0, 0.0, 2.781], [1.553, 2.69, 2.781], [-4.657, 8.067, 4.694], [-3.104, 10.757, 4.678], [1.554, 8.066, 4.693], [-1.55, 8.064, 4.682], [3.102, 5.38, 4.686], [-0.0, 5.38, 4.688], [-0.001, -0.002, 4.681], [1.554, 2.69, 4.692], [-1.558, 11.655, 5.26], [1.553, 0.889, 5.256], [-0.002, 8.958, 5.264], [-3.096, 8.968, 5.259], [1.55, 6.273, 5.28], [-1.551, 6.274, 5.275], [3.112, 3.589, 5.266], [-0.005, 3.586, 5.261], [-4.657, 11.643, 7.156], [-0.009, 3.585, 7.165], [-3.083, 8.972, 7.163], [-1.563, 11.652, 7.164], [-0.01, 8.952, 7.172], [3.116, 3.588, 7.173], [-1.548, 6.274, 7.188], [1.544, 6.272, 7.197], [-4.646, 8.074, 7.678], [1.555, 2.685, 7.693], [-3.109, 5.388, 7.751], [-1.544, 13.436, 7.758], [3.101, 5.38, 7.77], [-0.003, 5.36, 7.78], [-3.114, 10.761, 7.767], [-1.556, 8.058, 7.786], [-4.6, 8.073, 9.539], [1.534, 2.67, 9.573], [-3.117, 5.455, 9.651], [-6.164, 10.727, 9.674], [-1.537, 2.709, 9.689], [-0.012, 5.321, 9.713], [-3.134, 10.77, 9.706], [-1.546, 8.063, 9.748], [3.1, 3.554, 10.12], [1.527, 6.314, 10.182], [-1.512, 11.591, 10.184], [-0.025, 9.03, 10.212], [-3.119, 8.978, 10.228], [1.526, 0.943, 10.241], [0.036, 3.508, 10.254], [-1.535, 6.241, 10.274], [-1.009, 10.544, 12.054], [0.728, 2.017, 12.102], [1.171, 6.858, 12.212], [3.101, 3.377, 12.217], [-1.287, 5.707, 12.398], [-3.302, 9.17, 12.39], [-1.409, 12.712, 13.598], [0.639, 9.085, 13.57], [2.783, 5.488, 13.684], [-3.838, 11.369, 13.69], [0.363, 4.11, 13.744], [-1.734, 7.741, 13.832], [-1.676, 10.213, 14.817], [0.442, 6.542, 14.861], [2.533, 2.997, 14.899], [-3.97, 8.838, 15.159], [-1.876, 5.217, 15.195], [0.228, 1.675, 15.208], [2.728, 5.499, 16.31], [0.627, 9.089, 16.21], [-1.422, 12.679, 16.252], [0.463, 4.201, 16.501], [-1.625, 7.779, 16.51], [-3.674, 11.356, 16.474], [3.055, 3.292, 17.675], [0.994, 6.91, 17.666], [-1.071, 10.488, 17.66], [0.811, 1.996, 17.923], [-1.255, 5.6, 17.933], [-3.333, 9.184, 17.922], [-1.316, 3.165, 18.977], [-3.401, 6.747, 18.958], [-5.484, 10.335, 18.973], [1.002, 4.51, 19.34], [-1.078, 8.088, 19.338], [-3.156, 11.668, 19.332], [3.148, 3.356, 20.378], [1.08, 6.94, 20.374], [-1.003, 10.523, 20.366], [0.748, 1.974, 20.638], [-1.322, 5.552, 20.641], [-3.405, 9.134, 20.615], [2.83, 5.563, 21.791], [0.761, 9.152, 21.762], [-1.308, 12.734, 21.772], [0.421, 4.172, 22.071], [-1.647, 7.762, 22.07], [-3.716, 11.342, 22.068], [2.557, 2.994, 23.103], [0.473, 6.61, 23.105], [-1.547, 10.208, 23.114], [0.245, 1.618, 23.502], [-1.876, 5.297, 23.503], [-3.864, 8.868, 23.386]]}}], "notes_on_the_results": {"notes": ["the search could add or remove atoms at the chemical potentials given, as if from a reservoir, and the interface energy includes what that gained; had the two crystals been their only source, with pure elements left over, the same cells would give 2.37 J/m², or less if those elements reacted in turn"]}, "run_times": ["structure search with the learned potential PET-MAD, 2 runs (154 to 216 atoms): 1,078 to 1,560 s each on 16 vCPUs (AMD EPYC).", "r²SCAN relaxation in our DFT code, 2 runs (154 to 216 atoms): 446 to 976 s each on 16 vCPUs (AMD EPYC).", "r²SCAN single point in our DFT code (154 atoms): 800 s on 16 vCPUs (AMD EPYC).", "r²SCAN single point in our DFT code (216 atoms): 324 s on 16 vCPUs (AMD EPYC)."]}